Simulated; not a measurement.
{"formula": "C13H14BN3O", "space_group": "P1", "property": "orbital make-up of the electronic states", "method": {"name": "r²SCAN+rVV10, with Löwdin's projections of the states", "program": "our DFT code", "known_error": "In our tests on 61 crystals, our DFT code and VASP agreed within 0.05 eV on a centre and 1 point on a share nine times in ten, but another choice of orbitals often changes a share by 10 to 60% of itself, and typically moves a centre by 0.1 eV, or by 0.3 for an early metal's d and 0.7 for a metal's p."}, "notes": ["Our DFT code projects the states on free atoms' orbitals, made orthogonal by Löwdin's method, and our own script averages over energy, so counts and shares are approximate.", "A shell's centre is the mean energy of the middle 80% of its filled states, over all its element's atoms, and its marks are the means around their 10% and 90% points. Its count includes its share of the bonds, so a formally empty shell has one too.", "What a shell has below the lowest energy that is counted, as in the 2s bands of N, O and F, is left out, so its count can be short.", "Energies are from the valence-band top, and states are counted down to −12 eV. A shell may have gaps between its marks, so its centre is a mean and needn't be a level. Weight in a distant band can pull a mark far out, and the centre too.", "The shares of the highest filled and the lowest empty state are means over any states that are degenerate with them. Those within 0.3 eV can differ, since a flatter band nearby can outweigh that state.", "The rest of the states lies in shells that aren't named, such as most elements' outer s, or in no orbital, as between the atoms.", "The remaining notes are on the crystal's structure and ground state.", "In a crystal of molecules, the gap in r²SCAN+rVV10 was typically 35 to 45% narrower than by G₀W₀ in our tests."], "structure": {"cell": {"a": 6.587, "b": 6.626, "c": 7.822, "alpha": 72.97, "beta": 85.67, "gamma": 70.78}, "sites": [["C", "1a", 0, 0, 0], ["C", "1a", 0.0084, 0.2219, 0.0112], ["C", "1a", 0.0915, 0.3877, 0.4157], ["C", "1a", 0.1324, 0.5367, 0.8324], ["C", "1a", 0.1723, 0.3067, 0.8942], ["C", "1a", 0.1969, 0.2969, 0.2639], ["C", "1a", 0.2566, 0.0553, 0.2906], ["C", "1a", 0.2861, 0.6232, 0.7372], ["C", "1a", 0.3664, 0.1642, 0.8535], ["C", "1a", 0.4803, 0.4809, 0.6977], ["C", "1a", 0.5182, 0.2519, 0.7546], ["C", "1a", 0.6634, 0.4512, 0.2368], ["C", "1a", 0.771, 0.0259, 0.4099], ["H", "1a", -0.0201, 0.6476, 0.8619], ["H", "1a", 0.0048, 0.5667, 0.3662], ["H", "1a", 0.1477, 0.8648, 0.0533], ["H", "1a", 0.208, 0.3602, 0.5188], ["H", "1a", 0.247, 0.946, 0.4219], ["H", "1a", 0.2546, 0.8021, 0.6954], ["H", "1a", 0.2716, 0.3938, 0.1588], ["H", "1a", 0.3711, 0.9808, 0.2022], ["H", "1a", 0.4006, -0.0151, 0.8986], ["H", "1a", 0.5997, 0.5481, 0.6219], ["H", "1a", 0.6669, 0.141, 0.721], ["H", "1a", 0.8508, 0.3488, 0.9755], ["H", "1a", 0.8637, 0.9598, 0.0728], ["H", "1a", 0.981, 0.0122, 0.8598], ["B", "1a", 0.8532, 0.2354, 0.3435], ["O", "1a", 0.9471, 0.2667, 0.4893], ["N", "1a", 0.0456, 0.2021, 0.2048], ["N", "1a", 0.529, 0.6083, 0.1599], ["N", "1a", 0.7111, 0.8738, 0.462]], "relaxed_in": "r²SCAN+rVV10", "starting_structure": "a measured one from the Crystallography Open Database"}, "values": {"filled_shells": {"C 2p": {"electrons_per_atom": 2.8, "centre_eV": -3.93, "lower_mark_eV": -8.4, "upper_mark_eV": -0.8}, "H 1s": {"electrons_per_atom": 0.7, "centre_eV": -4.91, "lower_mark_eV": -9.6, "upper_mark_eV": -1.9}, "B 2p": {"electrons_per_atom": 1.8, "centre_eV": -5.81, "lower_mark_eV": -9.1, "upper_mark_eV": -2.3}, "O 2p": {"electrons_per_atom": 4.6, "centre_eV": -2.8, "lower_mark_eV": -7.4, "upper_mark_eV": -0.3}, "N 2p": {"electrons_per_atom": 3.5, "centre_eV": -2.93, "lower_mark_eV": -7.6, "upper_mark_eV": -1.7}}, "shares_within_0.3_eV_of_the_valence_band_top_percent": {"C 2p": 91, "O 2p": 5, "N 2p": 2, "H 1s": 1, "the rest": 1}, "shares_within_0.3_eV_of_the_conduction_band_bottom_percent": {"C 2p": 73, "N 2p": 11, "B 2p": 3, "H 1s": 2, "O 2p": 1, "the rest": 10}, "shares_of_the_highest_filled_state_percent": {"C 2p": 85, "O 2p": 9, "N 2p": 3, "H 1s": 2, "the rest": 1}, "shares_of_the_lowest_empty_state_percent": {"C 2p": 69, "N 2p": 15, "B 2p": 4, "H 1s": 1, "the rest": 11}}, "ground_state": {"method": "r²SCAN+rVV10", "program": "our DFT code", "energy_above_hull_meV_per_atom": 272, "magnetic_order": "none"}, "notes_on_the_results": {"notes": ["The remaining notes are on the crystal's structure and ground state.", "Its volume ends 6% smaller than in the measured structure from which it began. The calculation leaves out thermal and zero-point expansion."]}, "run_times": {"this_property": ["Our DFT code, r²SCAN+rVV10 single point with density of states (32 atoms, 80 k-points, 720-point k-mesh for the density of states): 1.9 min on 16 vCPUs (AMD EPYC)."]}}